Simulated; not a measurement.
{"formula": "Ba4RhAuZn2", "space_group": "P-6m2", "property": "Mössbauer parameters", "of": {"nucleus": "197Au"}, "method": {"name": "r²SCAN+rVV10", "program": "dft", "known_error": "Those of linear gold(I) were 11 to 38% too small, and those of square-planar gold(III) up to 1.9 mm/s off, most of all where the measured one is near zero."}, "notes": ["Spin–orbit coupling is left out, which can move the gradients at and beside Au. In our tests it moved some heavy elements' by next to nothing, and Bi's in Bi₂Se₃ by over half.", "The line was fitted to shifts from −1.47 to +2.45 mm/s, so one outside that range may be further off."], "structure": {"cell": {"a": 4.529, "c": 16.898}, "sites": [["Ba", "2g", 0, 0, 0.3726], ["Ba", "2h", "1/3", "2/3", 0.1212], ["Rh", "1e", "2/3", "1/3", 0], ["Au", "1f", "2/3", "1/3", 0.5], ["Zn", "1a", 0, 0, 0], ["Zn", "1d", "1/3", "2/3", 0.5]], "relaxed_in": "r²SCAN+rVV10", "starting_structure": "a calculated one from the Open Quantum Materials Database"}, "values": {"sites": {"Au": {"isomer_shift_mm_per_s": null, "quadrupole_splitting_mm_per_s": 2.77, "Vzz_1e21_V_per_m2": 26.2, "asymmetry": 0, "Vzz_axis": "along c"}}}, "ground_state": {"method": "r²SCAN+rVV10", "program": "dft", "energy_above_hull_meV_per_atom": 18, "magnetic_order": "none"}, "notes_on_the_results": {"notes": ["The parameters are for atoms at rest. Velocities are for the γ ray of 77.3 keV. The splitting has the sign of eQVzz, for the ground level's tabulated quadrupole moment Q of +547 mb (Stone, IAEA, INDC(NDS)-0833, 2021).", "At Au the isomer shift comes out as +6.17 mm/s.", "By Löwdin's projections in the DFT code, Au's d orbitals hold 9.70 electrons, and dxy + dx²−y² − (dxz + dyz)/2 − dz² is 0.00, with z along the axis of Vzz. These counts move charge from anions to cations, so they compare only between sites with like neighbours, and to about 0.03 electron. A positive imbalance makes Vzz more positive, but uneven p orbitals, which aren't counted, often outweigh it.", "The isomer shift is against a source in Pt, from the density at the nucleus by a straight line that is fitted to the measured shifts of 12 sites. It misses those by nearly a fifth of their range, so the shift isn't given as a value."]}, "run_times": {"this_property": ["r²SCAN+rVV10 single point with electric field gradients (8 atoms, 1,620 k-points): 2.6 min on 4 vCPUs (Intel Xeon).", "r²SCAN+rVV10 single point with electric field gradients on a coarser k-mesh as a check (8 atoms, 784 k-points): 48 s on 4 vCPUs (Intel Xeon).", "r²SCAN+rVV10 single point (8 atoms, 363 k-points): 47 s on 4 vCPUs (AMD EPYC).", "Together these used 17 vCPU-minutes."]}}